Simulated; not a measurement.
{"formula": "PdP3", "space_group": "Im-3", "property": "optical response and colour of a metal", "method": {"name": "r²SCAN", "program": "dft", "known_error": "In our tests on 21 metals, its reflectance near 633 nm missed the measured one by 4 percentage points in the median, but by 19 to 28 in copper, TiN and AuAl₂, and in an earlier test by 38 in VN."}, "notes": ["The spectrum is that of independent particles, without local fields or spin–orbit coupling. The free electrons' damping isn't calculated, but taken as 0.1 eV. The transitions between bands are smeared by 0.1 eV, and their lifetimes, which would smooth peaks and dips, are left out.", "A reflectance is a flat surface's at normal incidence, and the colour is that of its mirror reflection in daylight. They and ε are means over polarisations. The film is free-standing and has that mean ε, and the sunlight is AM1.5G. The sphere is far smaller than the wavelength, and a value for a range is a mean over photon energy. The dip is the lowest clear local minimum from 390 to 750 nm, and its place is only rough.", "The lowest plasmon is taken as the first energy at which ε₁ rises through zero with an ε₂ under 2, or under 5 if that zero is sharp. The strongest peak of energy loss can lie far higher. Over 8 eV ε₁ often grazes zero, so the plasmon can be many eV wide, and another zero could have counted. Its energy hasn't been tested against measurement."], "structure": {"cell": {"a": 8.181}, "sites": [["Pd", "8c", 0.25, 0.25, 0.25], ["P", "24g", 0, 0.1346, 0.3638]], "relaxed_in": "r²SCAN", "starting_structure": "a calculated one from the Materials Project"}, "values": {"unscreened_plasma_energy_of_free_electrons_eV": 2.5, "lowest_plasmon_eV": 19.0, "interband_onset_eV": null, "reflectance_percent": {"450 nm": 51, "550 nm": 57, "633 nm": 50, "650 nm": 48}, "permittivity_at_633_nm": {"ε1": 17, "ε2": 21}, "dip_in_reflectance": {"wavelength_nm": 690, "reflectance_percent": 46}, "interband_ε2": {"0.5 eV": 24, "0.75 eV": 21, "1 eV": 20, "1.25 eV": 22, "1.5 eV": 19, "2 eV": 23, "3 eV": 16, "5 eV": 7.9}, "colour_CIELAB": {"L*": 79, "a*": -4, "b*": 4, "C*": 6}, "sunlight_absorbed_by_an_opaque_piece_percent": 49, "daylight_through_a_10_nm_film_percent": 17, "absorption_of_a_small_sphere_in_water_um2_per_um3": {"400 to 700 nm": 12, "700 to 1350 nm": 4.4}, "mean_interband_ε2_from_800_to_2500_nm": 21}, "ground_state": {"method": "r²SCAN", "program": "dft", "energy_above_hull_meV_per_atom": 81, "magnetic_order": "none"}, "notes_on_the_results": {"notes": ["The DFT code found the electrons' ground state again for the spectrum, with its own PAW datasets, at the structure that an earlier build had relaxed. The spectrum's ε₁ includes, at each photon energy, the part from the empty bands above those that are summed, and from the atoms' cores where their datasets allow that.", "The mean ε₁ first rises through zero at 0.53 eV, but with an ε₂ of 28 that is too damped to count as a plasmon. The lowest zero that is sharp, or has little loss, is the plasmon at 19.00 eV.", "Up to 8 eV, the mean ε₂ of the transitions between bands has a local peak of 29 at 2.2 eV. It is already over 1 at 0.3 eV, the lowest energy that is looked at, so no onset is given. A clear window, in which it stays under 1 just above the plasmon, is looked for only where the plasmon lies under 5 eV.", "Between 0.5 and 5 eV, a small sphere of it in water absorbs with its most prominent peak at 4.12 eV, where its cross-section for each volume is 48 μm² per μm³ and ε is −0.32 + 8.0i. The sphere's plasmon needs ε₁ near −3.5 and a small ε₂."]}, "run_times": {"this_property": ["r²SCAN single point with independent-particle optics (16 atoms, 6×6×6 k-mesh, 102 empty bands, k·p interpolation between the k-points): 16 s on 16 vCPUs (Intel Xeon)."]}}